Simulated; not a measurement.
{"formula": "Bi2Se3", "space_group": "R-3m", "property": "vacancy", "of": {"defect": "Se vacancy", "site": ["Se", "6c", 0, 0, 0.2145], "charge": 0}, "method": {"name": "r²SCAN+rVV10 supercell, relaxed in a fixed cell", "program": "dft", "known_error": "In 25 pure metals the vacancy's energy was 0.3 eV from the measured one on average and up to 1.1 eV off, and five vacancies other than O's in compounds with a gap were 0.2 to 1.1 eV too low; no alloy or metallic compound was checked, and of magnetic compounds only two oxides, whose O vacancies were 0.3 and 0.9 eV too high."}, "notes": ["It is in a supercell of 60 atoms that repeats every 12.4 Å.", "In the compound the chemical potential of Se is at most its element's, and wherever it is lower, the vacancy costs less by as much.", "Only the neutral defect was calculated, though in a crystal with a gap a charged one may cost less.", "An element's sites are numbered in the order in which the structure lists them.", "The values leave out spin–orbit coupling.", "The remaining notes are on the crystal's structure and ground state.", "Without spin–orbit coupling, the gap in r²SCAN+rVV10 of a compound of Pb, Bi or Po can be far wider than the real one, as it is in PbTe and Bi₂Te₃.", "With spin–orbit coupling a gap in r²SCAN+rVV10 is usually too narrow, so it needn't be nearer the real one than the gap without."], "structure": {"cell": {"a": 4.144, "c": 29.347}, "sites": [["Bi", "6c", 0, 0, 0.3992], ["Se", "3a", 0, 0, 0], ["Se", "6c", 0, 0, 0.2145]], "relaxed_in": "r²SCAN+rVV10", "starting_structure": "a measured one from the Crystallography Open Database"}, "values": {"formation_energy_with_its_atom_put_in_its_element_eV": 1.91, "the_same_with_no_atom_moved_eV": 2.03, "element_as": "trigonal Se (space group P3_121)", "change_of_net_moment_muB": 0.0}, "ground_state": {"method": "r²SCAN+rVV10", "program": "dft", "energy_above_hull_meV_per_atom": 0, "magnetic_order": "none"}, "notes_on_the_results": {"notes": ["Of the sites that DFT relaxed, the cheapest is Se2.", "Relaxing moves the nearest atoms: 3 Bi by 0.12 Å inwards on average.", "The crystal's gap in r²SCAN+rVV10 is 0.62 eV, and the vacancy leaves no level deep in it, and no free electrons or holes. Its filled levels lie up to about 0.1 eV above the valence band, so any electrons that it frees lie there or lower.", "A learned potential (PET-OMat) gave DFT its first guesses, and found no other low minimum by pushing the atoms around this vacancy. Also relaxed: Se1, 0.42 eV higher (its largest move is Bi's 0.12 Å and its highest filled level lies about 0.4 eV above the valence band)."]}, "run_times": {"this_property": ["The learned potential PET-OMat, relaxations of a supercell with a vacancy (59 atoms, 2 defect positions): 29 s on 16 vCPUs (Intel Xeon).", "r²SCAN+rVV10 relaxation in a fixed cell, 3 runs (8 k-points): from 3.3 min to 8.6 min (both of those: 59 atoms, 5 steps) on 16 vCPUs (AMD EPYC), summing to 18 min.", "r²SCAN+rVV10 single point, 7 runs (59 atoms): from 49 s (8 k-points) to 7.5 min (8 k-points, spin-polarised) on 16 vCPUs (AMD EPYC), summing to 26 min.", "r²SCAN+rVV10 single point, 2 runs (5 atoms): 7 s (96 k-points) and 14 s (324 k-points) on 4 vCPUs (AMD EPYC).", "Together these used 12 vCPU-hours.", "Its runs, timed or not, include those on the perfect crystal, but not any shared ones behind its element's energy."]}}